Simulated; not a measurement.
{"formula": "Zr4Co4Ge7", "space_group": "I4/mmm", "property": "band gap", "method": {"name": "HSE06, without phonons or spin–orbit coupling", "program": "dft", "known_error": "In our tests HSE06 closed several narrow gaps, of up to 0.3 eV, and an optical one of 0.75 eV. A zero can also be false where the real crystal has a lower symmetry."}, "caution": "The crystal's structure or ground state is in some doubt; see the notes after the results.", "values": {"band_gap_eV": 0.0, "sizes_of_the_largest_moments_within_atomic_spheres_μB": {"Co": 1.14}}, "structure": {"cell": {"a": 13.169, "c": 5.237}, "sites": [["Zr", "8h", 0.361, 0.361, 0], ["Zr", "8i", 0.1967, 0, 0], ["Co", "16k", 0.1477, 0.6477, 0.25], ["Ge", "4e", 0, 0, 0.2503], ["Ge", "8h", 0.2082, 0.2082, 0], ["Ge", "8i", 0.4065, 0, 0], ["Ge", "8j", 0.2069, 0.5, 0]], "relaxed_in": "r²SCAN", "starting_structure": "a calculated one from the Materials Project"}, "ground_state": {"method": "r²SCAN", "program": "dft", "energy_above_hull_meV_per_atom": 0, "band_gap_eV": 0.0, "magnetic_order": "antiferromagnetic"}, "notes_on_the_results": {"notes": ["The remaining notes are on the crystal's structure and ground state.", "DFT often gives a metal weak moments that the real one lacks, so this one's may not be real."]}, "run_times": {"this_property": ["HSE06 single point with band energies (30 atoms, 24 k-points, bands at 7 k-points, spin-polarised): 52 min on 32 vCPUs (AMD EPYC).", "HSE06 single point (30 atoms, 24 k-points, spin-polarised): 37 min on 16 vCPUs (AMD EPYC).", "Together these used 38 vCPU-hours."]}}